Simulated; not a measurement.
{"formula": "Sr2Pd4Ga3Sb", "space_group": "P-4m2", "property": "Mössbauer parameters", "of": {"nucleus": "121Sb"}, "method": {"name": "r²SCAN", "program": "dft", "known_error": "In our tests its isomer shifts missed 16 measured ones by 0.5 mm/s on average, and its quadrupole couplings missed 83 measured ones of various elements, three of them Sb's, by 10% in the median."}, "notes": ["The parameters are for atoms at rest. Velocities are for the γ ray of 37.13 keV. The coupling is eQVzz, for the ground level's tabulated quadrupole moment Q of −543 mb (Stone, IAEA, INDC(NDS)-0833, 2021).", "The isomer shift is against InSb, from the density at the nucleus by a straight line that is fitted to the measured shifts of 16 sites. In our tests that line put InSb itself at +0.47 mm/s, and not at zero. How well it ranks similar crystals hasn't been tested.", "Spin–orbit coupling is left out, which can move the gradients at and beside Sb. In our tests it moved some heavy elements' by next to nothing, and Bi's in Bi₂Se₃ by over half."], "structure": {"cell": {"a": 4.502, "c": 10.253}, "sites": [["Sr", "2g", 0, 0.5, 0.2419], ["Pd", "1a", 0, 0, 0], ["Pd", "1b", 0.5, 0.5, 0], ["Pd", "2g", 0, 0.5, 0.6386], ["Ga", "1c", 0.5, 0.5, 0.5], ["Ga", "2g", 0, 0.5, 0.8853], ["Sb", "1d", 0, 0, 0.5]], "relaxed_in": "r²SCAN", "starting_structure": "a calculated one from the Alexandria database"}, "values": {"sites": {"Sb": {"isomer_shift_mm_per_s": 0.76, "quadrupole_coupling_mm_per_s": 6.63, "Vzz_1e21_V_per_m2": -15.1, "asymmetry": 0, "Vzz_axis": "along c"}}}, "ground_state": {"method": "r²SCAN", "program": "dft", "energy_above_hull_meV_per_atom": 99, "magnetic_order": "none"}, "notes_on_the_results": {"notes": ["By Löwdin's projections, Sb's valence shell holds 1.48 s and 3.37 p electrons, of which the p orbital along the axis of Vzz holds 1.24 electrons, and the two across it 1.07 each on average. These counts move charge from anions to cations, so they compare only between sites with like neighbours, and to about 0.03 electron. In our tests an imbalance of under 0.2 electron followed the gradient poorly. In a few test crystals an s electron was worth about −19 mm/s of shift, and a p electron +1."]}, "run_times": {"this_property": ["r²SCAN single point with electric field gradients, 2 runs (10 atoms): 17 s (968 k-points) and 26 s (1,960 k-points) on 16 vCPUs (AMD EPYC).", "r²SCAN single point (10 atoms, 432 k-points): 41 s on 4 vCPUs (AMD EPYC).", "Together these used 14 vCPU-minutes."]}}